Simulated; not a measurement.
{"formula": "Rh2ZrGe", "space_group": "Cmcm", "property": "optical response and colour of a metal", "method": {"name": "r²SCAN", "program": "dft", "known_error": "In our tests on 21 metals, its reflectance near 633 nm missed the measured one by 4 percentage points in the median, but by 19 to 28 in copper, TiN and AuAl₂, and in an earlier test by 38 in VN."}, "notes": ["The spectrum is that of independent particles, without local fields or spin–orbit coupling. The free electrons' damping isn't calculated, but taken as 0.1 eV. The transitions between bands are smeared by 0.1 eV, and their lifetimes, which would smooth peaks and dips, are left out.", "A reflectance is a flat surface's at normal incidence, and the colour is that of its mirror reflection in daylight. They and ε are means over polarisations. The film is free-standing and has that mean ε, and the sunlight is AM1.5G. The sphere is far smaller than the wavelength, and a value for a range is a mean over photon energy.", "The lowest plasmon is taken as the first energy at which ε₁ rises through zero with an ε₂ under 2, or under 5 if that zero is sharp. The strongest peak of energy loss can lie far higher. Over 8 eV ε₁ often grazes zero, so the plasmon can be many eV wide, and another zero could have counted. Its energy hasn't been tested against measurement."], "structure": {"cell": {"a": 3.455, "b": 10.387, "c": 7.14}, "sites": [["Rh", "8f", 0, 0.132, 0.0499], ["Zr", "4c", 0, 0.4621, 0.25], ["Ge", "4c", 0, 0.7399, 0.25]], "relaxed_in": "r²SCAN", "starting_structure": "a calculated one from the Open Quantum Materials Database"}, "values": {"unscreened_plasma_energy_of_free_electrons_eV": 3.83, "least_unscreened_plasma_energy_over_polarisations_eV": 3.14, "polarisation_of_plasmon_and_onset": "along a", "lowest_plasmon_eV": 17.76, "interband_onset_eV": null, "reflectance_percent": {"450 nm": 48, "550 nm": 48, "633 nm": 49, "650 nm": 51}, "permittivity_at_633_nm": {"ε1": 5.7, "ε2": 20}, "interband_ε2": {"0.5 eV": 30, "0.75 eV": 26, "1 eV": 24, "1.25 eV": 25, "1.5 eV": 24, "2 eV": 19, "3 eV": 16, "5 eV": 12}, "colour_CIELAB": {"L*": 75, "a*": -1, "b*": 0, "C*": 1}, "sunlight_absorbed_by_an_opaque_piece_percent": 47, "daylight_through_a_10_nm_film_percent": 23, "width_of_hyperbolic_range_eV": 0.0, "absorption_of_a_small_sphere_in_water_um2_per_um3": {"400 to 700 nm": 12, "700 to 1350 nm": 4.4}, "mean_interband_ε2_from_800_to_2500_nm": 25}, "ground_state": {"method": "r²SCAN", "program": "dft", "energy_above_hull_meV_per_atom": 65, "magnetic_order": "none"}, "notes_on_the_results": {"notes": ["The free electrons' plasma energy is 3.83 eV (4.9 along a, 3.2 along b and 3.1 along c). The plasmon is given for light polarised along a, where the crystal conducts best. That polarisation's ε₁ first rises through zero at 2.00 eV, but with an ε₂ of 11 that is too damped to count as a plasmon. The lowest zero that is sharp, or has little loss, is the plasmon at 17.76 eV.", "For light polarised along a, the ε₂ of the transitions between bands is already over 1 at 0.3 eV, the lowest energy that is looked at, so no onset is given. A clear window, in which it stays under 1 just above the plasmon, is looked for only where the plasmon lies under 5 eV.", "At 633 nm, by axis, ε is −0.94 + 11i along a, 8.9 + 16i along b and 9.2 + 32i along c. Depending on the polarisation, it reflects 46% along a, 44% along b and 57% along c, a contrast of 13 points.", "The absorption of a small sphere of it in water has no strong, clear peak between 0.5 and 5 eV, but rises to 43 μm² per μm³ by 5 eV. The sphere's plasmon needs ε₁ near −3.5 and a small ε₂.", "From 0.54 eV to 1.99 eV, ε₁ is negative for one polarisation and positive for another, and that is the widest of several such stretches. But to count as hyperbolic it has to be larger in size than ε₂ in both, and no such range is 0.05 eV wide. Within that stretch it comes nearest at 0.73 eV, where ε is −22 + 46i along a, 4.5 + 24i along b and 9.5 + 20i along c."]}, "run_times": {"this_property": ["r²SCAN single point with independent-particle optics (8 atoms, 432 k-points, 216-point k-mesh for the optics, 131 bands, k·p interpolation between the k-points): 89 s on 4 vCPUs (AMD EPYC)."]}}